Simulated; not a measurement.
{"material": "amorphous Ge₅₀Si₂₀Se₃₀", "nominal_atomic_percent": {"Ge": 50.0, "Se": 30.0, "Si": 20.0}, "how_its_cells_were_made": "A learned potential (a NEP) cooled 6 melts of about 100 atoms (starting temperature 1200 K) at 0.7 K/ps, under 0.3 GPa, and another, PET-MAD, annealed them. VASP, in r²SCAN+rVV10 without spin, then relaxed each glass's atoms and volume at 0 K. The melts were cooled under a load, which was chosen to bring six trial glasses near their measured densities. So fast a quench leaves more disorder than a real glass has, and the composition may really crystallise or unmix.", "cell": "Number 5 of 6. One cell's values scatter about the glass's.", "atoms_in_the_cell": {"Ge": 50, "Se": 30, "Si": 20}, "structure": {"method": "A learned potential's quench, last relaxed in r²SCAN+rVV10 by our DFT code.", "cubic_cell_side_angstrom": 13.518, "positions_angstrom": {"Ge": [[4.63, 11.53, 6.62], [1.62, 8.96, 5.72], [13.41, 1.0, 12.37], [7.45, 9.8, 1.22], [7.87, 9.54, 5.28], [6.93, 2.71, 2.26], [4.05, 0.53, 10.5], [8.7, 12.13, 12.03], [3.34, 0.39, 5.44], [9.33, 10.96, 2.48], [13.06, 9.36, 9.32], [7.21, 8.27, 7.32], [0.36, 13.22, 10.23], [7.04, 8.05, 11.33], [7.79, 3.57, 4.35], [10.42, 8.8, 3.17], [10.24, 11.28, 6.28], [10.35, 12.25, 0.47], [0.34, 10.13, 3.97], [9.66, 10.66, 10.29], [5.97, 4.06, 12.44], [4.51, 13.42, 2.37], [11.42, 11.14, 8.58], [7.94, 3.95, 0.38], [4.15, 6.42, 10.18], [9.75, 4.92, 4.02], [3.97, 8.48, 13.47], [1.11, 10.85, 10.51], [11.94, 10.43, 0.13], [1.04, 8.04, 7.88], [9.46, 2.41, 12.65], [12.59, 9.03, 2.12], [4.33, 4.91, 0.55], [6.6, 11.29, 13.0], [13.46, 12.18, 5.4], [8.73, 8.37, 13.11], [5.8, 13.47, 0.34], [11.25, 1.14, 0.25], [5.88, 1.57, 11.94], [9.13, 6.14, 0.66], [10.74, 9.15, 11.96], [3.37, 8.36, 8.81], [10.1, 5.51, 6.36], [8.39, 8.75, 9.41], [5.17, 9.69, 11.76], [5.55, 8.35, 1.86], [2.19, 12.76, 2.2], [5.48, 5.97, 2.58], [12.07, 7.47, 10.74], [0.66, 10.85, 12.89]], "Se": [[13.37, 4.59, 9.36], [8.4, 0.9, 9.18], [10.43, 8.83, 5.6], [11.98, 13.44, 8.85], [4.28, 2.65, 5.0], [10.07, 7.01, 9.29], [13.3, 5.3, 3.83], [12.14, 2.71, 6.24], [11.86, 2.05, 2.41], [7.86, 0.55, 1.7], [3.36, 6.49, 3.75], [1.08, 0.4, 3.98], [8.42, 1.92, 5.92], [7.93, 11.6, 6.68], [3.05, 6.43, 12.41], [10.56, 12.37, 4.17], [11.42, 5.41, 0.59], [5.69, 11.73, 3.71], [8.78, 6.91, 2.99], [6.38, 5.23, 5.41], [1.12, 3.11, 12.26], [3.08, 2.97, 1.33], [5.38, 3.18, 8.6], [4.92, 12.03, 9.26], [2.06, 11.19, 6.7], [2.76, 5.03, 6.94], [0.51, 7.49, 1.01], [3.36, 12.7, 12.42], [10.55, 3.59, 10.89], [1.77, 1.4, 7.1]], "Si": [[10.01, 3.22, 6.97], [1.34, 13.02, 0.0], [2.01, 1.14, 9.29], [12.51, 4.98, 5.98], [4.4, 9.83, 3.36], [6.39, 5.79, 10.79], [9.13, 3.08, 9.16], [0.65, 5.71, 7.53], [4.65, 2.24, 2.84], [4.92, 8.91, 7.06], [8.11, 0.86, 11.42], [2.27, 10.46, 2.63], [1.88, 9.31, 0.66], [3.85, 8.32, 5.06], [1.61, 3.29, 10.03], [7.27, 4.59, 8.95], [3.47, 4.44, 9.05], [7.79, 5.98, 7.07], [3.5, 10.36, 10.16], [11.57, 4.33, 2.6]]}}, "density": {"method": "The volume that VASP's r²SCAN+rVV10 gave after the learned potential's quench.", "known_error": "It was about 4% under the measured density in 32 chalcogenide glasses and films.", "g_per_cm3": 4.41}, "thermal_conductivity": {"method": "Calculated by the harmonic theory of Allen and Feldman, in r²SCAN+rVV10 without spin, by our plane-wave PAW DFT code. That relaxed the cell's atoms again at its volume, to 0.003 eV/Å, and found its force constants by perturbation theory, at 300 eV and Γ. They were interpolated to 4×4×4 wavevectors, with the long-ranged forces of the Born charges. A mode's diffusivity sums its couplings to the others by the heat flux, and we gave that sum's delta function a Gaussian's standard deviation of 0.57 meV, which is four spacings of the lower half of the modes. The modes have Bose–Einstein statistics, and the structure is frozen at every temperature. Anharmonicity, the long free paths of sound waves, any electrons' heat and a film's interfaces are left out.", "known_error": "It usually reads low, and it failed its check on changes. For about 35 chalcogenide glasses and films at room temperature, it gave a median of about 0.75 of the measured value, and 0.6 to 1.15 for eight in ten. Most bulk selenides read about 0.7, as did Ge₂Sb₂Te₅, the best-measured film, while one laboratory's films and two Te-rich glasses mostly read high. It followed the changes among bulk Ge–Ga–Se glasses, but among like tellurides it did worse than assuming none. Other temperatures are unchecked, and many such glasses soften or crystallise below 600 K.", "at_300_k_w_per_m_k": 0.246, "along_x_y_and_z_at_300_k_w_per_m_k": [0.237, 0.227, 0.273], "by_temperature_w_per_m_k": {"100 K": 0.205, "150 K": 0.227, "200 K": 0.237, "250 K": 0.243, "300 K": 0.246, "400 K": 0.249, "500 K": 0.25, "600 K": 0.251}}, "dielectric_response": {"method": "Perturbation theory in r²SCAN+rVV10 by our DFT code, on one shifted k-point, with the ions' part from the harmonic modes at Γ. One soft mode can dominate that part in a cell.", "known_error": "These weren't checked against measurements, and defect levels in a quenched cell's gap can inflate them. In 99 chalcogenide cells the electronic constant was a median 6% above that of a method in VASP, and the static one 9%. In this cell, the program warned that the k-points may be too few for this response.", "electronic_dielectric_constant": 13.2, "static_dielectric_constant": 17.1, "mean_born_charges_e": {"Ge": 0.73, "Se": -1.87, "Si": 0.97}}, "run_times": ["r²SCAN+rVV10 relaxation, perturbation theory with a field and Allen–Feldman sums in our DFT code (100 atoms): 768 s on 16 vCPUs (AMD EPYC)."]}